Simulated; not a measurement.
{"material": "amorphous Ni₇₈P₁₄W₈", "nominal_atomic_percent": {"Ni": 78, "P": 14, "W": 8}, "how_its_cells_were_made": "The learned potential PET-MAD-S 1.6 cooled 6 melts of about 100 atoms (starting temperature 1700 to 2300 K) at 19 to 26 K/ps, with its pressure corrected to DFT's, to 45% of their starting temperature, and then to 300 K in a few ps. VASP, in r²SCAN at one k-point, with collinear spin from a ferromagnetic start, then relaxed each glass's atoms and volume at 0 K. So fast a quench leaves more disorder than a real glass has, and the composition may really crystallise or unmix.", "cell": "Number 4 of 6. One cell's values scatter about the glass's.", "atoms_in_the_cell": {"Ni": 78, "P": 14, "W": 8}, "structure": {"method": "A learned potential's quench, relaxed in r²SCAN by VASP.", "cubic_cell_side_angstrom": 10.364, "positions_angstrom": {"Ni": [[9.21, 3.01, 0.57], [1.36, 8.39, 2.8], [3.48, 2.33, 1.53], [1.32, 7.35, 5.43], [2.19, 10.07, 0.96], [7.23, 7.44, 7.59], [8.82, 1.0, 7.43], [10.1, 2.44, 3.5], [4.22, 0.87, 3.48], [2.38, 3.27, 6.24], [8.02, 5.03, 0.58], [8.64, 0.57, 4.66], [5.05, 3.21, 9.86], [4.01, 6.69, 1.54], [3.39, 8.06, 6.81], [0.63, 0.16, 9.31], [1.76, 0.6, 3.23], [5.97, 1.7, 1.81], [1.5, 6.1, 1.96], [7.94, 5.39, 6.71], [2.69, 2.75, 3.87], [1.05, 9.29, 6.98], [3.97, 4.55, 4.97], [9.55, 7.0, 1.44], [1.15, 2.7, 9.92], [6.84, 1.61, 5.99], [3.85, 8.94, 2.72], [6.53, 5.34, 8.86], [4.88, 7.2, 8.65], [4.35, 8.76, 0.24], [5.04, 8.14, 4.84], [8.24, 0.94, 2.17], [3.24, 1.12, 9.72], [2.72, 6.51, 9.63], [0.47, 2.48, 7.57], [9.8, 4.75, 2.31], [5.36, 5.83, 3.61], [1.26, 7.07, 7.8], [6.01, 7.79, 2.73], [5.78, 0.8, 9.94], [9.13, 4.31, 8.62], [5.68, 4.68, 1.47], [7.36, 2.45, 8.85], [4.65, 2.4, 5.51], [6.63, 8.8, 9.46], [6.15, 3.73, 7.15], [4.44, 9.77, 8.37], [6.28, 6.9, 0.53], [10.06, 9.38, 1.09], [7.3, 6.83, 4.84], [0.68, 1.08, 5.57], [4.77, 0.01, 5.9], [0.34, 1.28, 1.25], [5.11, 3.26, 3.28], [9.27, 8.87, 8.4], [2.65, 9.29, 4.84], [3.36, 4.67, 2.6], [2.41, 8.91, 9.0], [9.23, 7.55, 6.11], [1.5, 4.67, 8.3], [7.3, 9.14, 5.7], [6.42, 9.64, 1.38], [2.84, 4.29, 0.14], [9.04, 4.55, 4.51], [8.41, 6.87, 9.64], [7.73, 3.44, 2.6], [8.6, 3.14, 6.47], [8.27, 0.25, 10.0], [6.28, 10.12, 3.75], [0.15, 5.33, 6.31], [6.7, 0.05, 7.78], [2.49, 0.77, 7.4], [0.53, 7.72, 9.96], [0.1, 9.2, 4.63], [4.06, 4.63, 8.09], [7.66, 5.95, 2.73], [2.73, 5.78, 6.44], [1.36, 4.79, 4.18]], "P": [[8.14, 8.55, 0.64], [4.69, 5.5, 10.08], [0.22, 3.26, 5.51], [4.34, 0.32, 1.26], [9.59, 6.44, 7.96], [10.07, 0.15, 3.0], [9.6, 1.83, 9.23], [2.7, 2.83, 8.42], [5.56, 8.6, 6.97], [6.88, 1.84, 3.85], [2.87, 1.07, 5.25], [6.98, 3.1, 0.52], [9.34, 9.68, 6.38], [2.33, 7.94, 0.87]], "W": [[6.7, 4.19, 4.87], [4.93, 1.76, 7.82], [5.35, 6.07, 6.37], [1.34, 3.43, 1.91], [3.14, 6.78, 4.04], [0.24, 5.24, 10.3], [8.27, 8.65, 3.16], [9.96, 6.73, 3.84]]}}, "density": {"method": "The volume that VASP's r²SCAN gave after the learned potential's quench.", "known_error": "Against 31 measured amorphous metals it was 3% high on average, and its root-mean-square error in a change was 9%.", "g_per_cm3": 9.67}}